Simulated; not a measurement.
{"formula": "Zn2GaCr3Te8", "space_group": "R-3m", "property": "lattice thermal conductivity", "of": {"temperature_K": 600}, "method": {"name": "the phonons' Boltzmann equation with three-phonon, four-phonon and isotope scattering but none by electrons or spins, and wave-like tunnelling between branches, on forces from r²SCAN+rVV10", "program": "The DFT code, phono3py 4.13 and FourPhonon 1.3, with our own scripts for the force constants", "known_error": "In our test of r²SCAN near 300 K on 44 crystals that are bonded in three dimensions, it lay typically 13% above single crystals' measured values and 50% above polycrystals', and one in ten was off by a factor of 2. None of those was a metal or a magnet, or held hydrogen."}, "notes": ["The crystal is taken as perfectly ordered, and any mixing of its elements on one kind of site, as in a solid solution, would usually lower the conductivity, and greatly if their masses differ widely.", "The conductivity is a mean over directions, for the perfect lattice as it is at 0 K, whether or not that survives to this temperature.", "The force constants were fitted to the forces in 46 randomly displaced supercells, without the long-range forces of Born charges, which need a gap.", "The forces are those of the antiferromagnetic state that was calculated, at 0 K. Heat that the spins carry is left out, and so is their scattering of phonons. That scattering would lower the lattice's part, above all where the spins are disordered.", "The strongest bonds set the cubic forces' share, which says little of a loosely held atom.", "The carriers' medians are weighted by the heat that each mode carries, and that of the free path needn't be the product of the other two. These medians follow whichever modes still carry the heat, so more scattering can raise them.", "Branches are counted from the lowest at each wavevector.", "The phonons' mesh has 729 wavevectors, and a listed mode's share of the heat is that of all its equivalent wavevectors together. The modes nearest Γ also stand for the longer waves that the mesh misses, so their shares, and those of the lowest frequencies, depend on the mesh.", "Tunnelling between branches is in the conductivity, and is left out of the shares of the heat and of the medians.", "An element's sites are numbered in the order in which the structure lists them.", "The heat capacity and the diffusivity too are the vibrations' alone.", "The supercells' electrons are smeared by 0.2 eV, which weakens any anomaly that comes from the Fermi surface.", "Wavevectors q are in the reciprocal axes of the conventional cell.", "The values leave out spin–orbit coupling.", "The remaining notes are on the crystal's structure and ground state.", "The ground state's band edges weren't searched for again with spin–orbit coupling, so its gap with that may be too wide. The ground state's two gaps alone don't show whether spin–orbit coupling has inverted the bands.", "r²SCAN+rVV10 can give a metal moments that are too large, or that the real one lacks, and can choose the wrong order."], "caution": "The crystal's structure or ground state is in some doubt; see the notes after the results.", "structure": {"cell": {"a": 8.078, "c": 19.641}, "sites": [["Zn", "6c", 0, 0, 0.377], ["Ga", "3a", 0, 0, 0], ["Cr", "9d", 0.5, 0, 0.5], ["Te", "6c", 0, 0, 0.2417], ["Te", "18h", 0.156, 0.844, 0.0884]], "relaxed_in": "r²SCAN+rVV10", "starting_structure": "a calculated one, made by putting other elements into a structure from the Materials Project or the Crystallography Open Database and relaxing it with the learned potential PET-OMat"}, "values": {"conductivity_W_per_m_K": 2.6, "conductivity_by_axis_W_per_m_K": {"a": 2.7, "b": 2.7, "c": 2.4}, "isotopically_pure_conductivity_W_per_m_K": 2.6, "conductivity_in_100_nm_grains_W_per_m_K": 1.5, "conductivity_by_axis_within_one_100_nm_grain_W_per_m_K": {"a": 1.6, "b": 1.6, "c": 1.4}, "frequency_below_which_heat_is_carried_in_100_nm_grains_cm-1": {"50%": 41, "90%": 90}, "percent_of_heat_by_the_lowest_three_branches_in_100_nm_grains": 68, "lattice_thermal_diffusivity_mm2_per_s": 1.7, "isochoric_heat_capacity_MJ_per_m3_K": 1.55, "heat_carriers": {"median_free_path_nm": 74, "median_speed_km_per_s": 2.1, "median_lifetime_ps": 27, "percent_of_heat_capacity_that_carries_half_the_heat": 0.46}, "frequency_below_which_heat_is_carried_cm-1": {"50%": 31, "90%": 78}, "percent_of_heat_by_frequency_cm-1": {"0 to 20": 20, "20 to 30": 27, "30 to 40": 17, "40 to 50": 15, "50 to 60": 4, "60 to 70": 4, "70 to 80": 4, "80 to 90": 4, "90 to 100": 1, "over 100": 4}, "percent_of_heat_by_branch": {"1": 19, "2": 34, "3": 28, "4": 2, "5": 2, "6": 2, "7 to 42": 13}, "modes_that_carry_the_most_heat": [{"branch": 3, "at": "q = (1/9, 0, 0)", "equivalent_wavevectors": 6, "frequency_cm-1": 21, "speed_km_per_s": 4.0, "lifetime_ps": 86, "percent_of_heat": 8.7}, {"branch": 2, "at": "q = (1/9, 0, 0)", "equivalent_wavevectors": 6, "frequency_cm-1": 11, "speed_km_per_s": 2.1, "lifetime_ps": 190, "percent_of_heat": 5.6}, {"branch": 2, "at": "q = (0, 1/9, 1/3)", "equivalent_wavevectors": 6, "frequency_cm-1": 18, "speed_km_per_s": 2.2, "lifetime_ps": 120, "percent_of_heat": 3.4}, {"branch": 3, "at": "q = (1/9, 0, 1/3)", "equivalent_wavevectors": 6, "frequency_cm-1": 31, "speed_km_per_s": 3.8, "lifetime_ps": 34, "percent_of_heat": 3.0}, {"branch": 2, "at": "q = (1/9, 0, 1/3)", "equivalent_wavevectors": 6, "frequency_cm-1": 18, "speed_km_per_s": 2.3, "lifetime_ps": 89, "percent_of_heat": 2.7}, {"branch": 3, "at": "q = (1/9, 1/9, 1/3)", "equivalent_wavevectors": 12, "frequency_cm-1": 41, "speed_km_per_s": 3.6, "lifetime_ps": 21, "percent_of_heat": 2.7}, {"branch": 1, "at": "q = (0, 1/9, 1/3)", "equivalent_wavevectors": 6, "frequency_cm-1": 17, "speed_km_per_s": 2.2, "lifetime_ps": 88, "percent_of_heat": 2.6}, {"branch": 1, "at": "q = (1/9, 0, 0)", "equivalent_wavevectors": 6, "frequency_cm-1": 11, "speed_km_per_s": 2.0, "lifetime_ps": 89, "percent_of_heat": 2.4}], "heat_capacity_weighted_anharmonic_linewidth_percent_of_frequency": 2.9, "cubic_forces_at_classical_thermal_displacements_percent_of_harmonic": 26, "four_phonon_percent_of_heat_carrying_phonons_scattering": 12, "tunnelling_percent_of_conductivity": 6}, "ground_state": {"method": "r²SCAN+rVV10", "program": "dft", "energy_above_hull_meV_per_atom": 37, "magnetic_order": "antiferromagnetic"}, "notes_on_the_results": {"notes": ["In r²SCAN+rVV10 the crystal has no gap, or one of under 0.1 eV. Heat that electrons carry, which is most of a good metal's, is left out, and so is their scattering of phonons. In our test, InAs, InSb and black phosphorus, whose calculated gaps are under 0.1 eV, came within 13% of their measured conductivities. Cu, TiC and θ-TaN came within 15% of the lattice's part in published calculations that have that scattering, but W was 4 times as high. Al was about 2 to 3.5 times as high as published even without it. TiN, HfN, TaC and NbC, which were checked for their high values, were 4 to 9 times as high as published lattice parts.", "The conductivity would be 14% higher without four-phonon scattering, and unchanged in the relaxation-time approximation.", "Our own correction for the longest sound waves, which phono3py's mesh samples poorly, gives 14% of the conductivity.", "The grains' walls are taken to scatter every phonon. The conductivity in grains includes 0.16 W/(m K) of tunnelling, which was calculated again with the walls' scattering added to the modes' widths. The values by axis within one grain include tunnelling.", "Tunnelling isn't calculated again for the mean values without four-phonon scattering and with one isotope of each element, but is held at 0.16 W/(m K).", "By the fitted force constants, the lowest optical mode at Γ is 55 cm⁻¹, with 62% of its kinetic energy on Te (40% on Te2 and 23% on Te1) and 28% on Ga; and the lowest mode of the waves that double the cell, at q = (0, 0, 3/2), is 38 cm⁻¹, moving the atoms mostly perpendicular to c, with 78% of its kinetic energy on Te (53% on Te2 and 25% on Te1) and 16% on Cr. Under 40 cm⁻¹ the fit can be off by tens of cm⁻¹, and can hide a weak instability. A mode can be low because its atoms are heavy, so these shares needn't show which atom is held most loosely.", "A separate calculation of its harmonic spectrum, by frozen waves, found no imaginary mode at its own wavevectors.", "The remaining notes are on the crystal's structure and ground state.", "The ground state's bands, in r²SCAN+rVV10, touch or overlap only slightly, and that functional can close a real gap."]}, "run_times": {"this_property": ["Drawing of randomly displaced supercells: 2 s on 4 vCPUs (AMD EPYC).", "r²SCAN+rVV10 single point, 50 runs (spin-polarised): from 48 s (84 atoms, 2×2×2 k-mesh) to 8.6 min (140 atoms, 18 k-points) on 16 vCPUs, summing to 2.9 h.", "phono3py and FourPhonon, phonon Boltzmann transport with three-phonon scattering and randomly sampled four-phonon processes, after a fit of force constants to given forces (14 atoms, 729 three-phonon q-points): 8.1 min on 16 vCPUs (Intel Xeon).", "Together these used 48 vCPU-hours."]}}